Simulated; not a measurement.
{"formula": "TaRu3", "space_group": "Pm-3m", "property": "phonon spectrum", "method": {"name": "harmonic phonons by finite displacements in r²SCAN", "program": "The DFT code for the forces and phonopy 4.13 for the interpolation, with our own scripts for the force constants and sums", "known_error": "In our tests on crystals that r²SCAN makes metals without moments, the entropy at 298 K was typically 2% from the measured one and at worst 13% too low (13 crystals), the highest optical frequency at Γ, without any longitudinal shift, typically 4% and at worst 14% (14), and the zone's boundary wasn't tested."}, "notes": ["The force constants are from frozen waves at 5 distinct wavevectors, on a superlattice that is at least 10 Å across.", "The electrons are smeared by 0.15 eV, which weakens any anomaly that comes from the Fermi surface.", "The sums over the modes are given whether or not the crystal survives to each temperature, and leave out anharmonicity, thermal expansion and the electrons' part.", "The k-points can move a metal's low modes far: in our tests a denser mesh raised one by half in one metal, and made a large imaginary one real in another.", "An instability that the Fermi surface causes between the calculated wavevectors could be missed, as could a weak one to a uniform strain.", "The Debye temperature is that of a Debye spectrum with the same mean frequency, and can lie far from the usual one, which rests on the sound waves.", "The dispersion's lines are in the reciprocal axes of the conventional cell, and run from Γ up to the wave that doubles the primitive cell. A point with * is interpolated, which is least sure for the lowest branches, and can make a real mode imaginary.", "The values leave out spin–orbit coupling."], "structure": {"cell": {"a": 3.872}, "sites": [["Ta", "1a", 0, 0, 0], ["Ru", "3c", 0, 0.5, 0.5]], "relaxed_in": "r²SCAN", "starting_structure": "a calculated one from the Materials Project"}, "values": {"has_imaginary_modes": false, "highest_frequency_cm-1": 227, "optical_frequencies_at_gamma_cm-1": [120, 120, 120, 162, 162, 162, 203, 203, 203], "frequencies_at_zone_boundary_cm-1": {"R": [64, 64, 64, 92, 92, 147, 147, 147, 199, 199, 199, 227], "M": [84, 84, 116, 127, 128, 167, 171, 171, 182, 191, 191, 193], "X": [102, 102, 128, 128, 132, 173, 174, 174, 180, 187, 187, 193]}, "dispersion_cm-1": {"(ζ, 0, 0)": {"ζ = 0": [0, 0, 0, 120, 120, 120, 162, 162, 162, 203, 203, 203], "ζ = 1/8*": [41, 41, 58, 122, 122, 124, 161, 161, 164, 201, 201, 203], "ζ = 1/4*": [74, 74, 105, 128, 128, 138, 162, 162, 168, 197, 197, 203], "ζ = 3/8*": [94, 94, 127, 130, 130, 162, 168, 168, 172, 191, 191, 200], "ζ = 1/2": [102, 102, 128, 128, 132, 173, 174, 174, 180, 187, 187, 193]}, "(ζ, ζ, 0)": {"ζ = 0": [0, 0, 0, 120, 120, 120, 162, 162, 162, 203, 203, 203], "ζ = 1/8*": [38, 58, 89, 121, 126, 130, 161, 163, 164, 200, 201, 202], "ζ = 1/4*": [66, 98, 116, 122, 145, 160, 162, 163, 176, 192, 194, 198], "ζ = 3/8*": [79, 97, 120, 120, 143, 166, 168, 175, 184, 187, 191, 192], "ζ = 1/2": [84, 84, 116, 127, 128, 167, 171, 171, 182, 191, 191, 193]}, "(ζ, ζ, ζ)": {"ζ = 0": [0, 0, 0, 120, 120, 120, 162, 162, 162, 203, 203, 203], "ζ = 1/8*": [53, 53, 107, 122, 122, 141, 161, 164, 164, 200, 200, 201], "ζ = 1/4": [78, 78, 117, 117, 130, 156, 166, 166, 193, 193, 193, 203], "ζ = 3/8*": [70, 70, 97, 109, 109, 148, 148, 149, 196, 196, 200, 223], "ζ = 1/2": [64, 64, 64, 92, 92, 147, 147, 147, 199, 199, 199, 227]}}, "density_of_states": {"bin_width_cm-1": 20, "percent_of_modes": [0, 0, 1, 6, 9, 11, 13, 12, 18, 25, 5, 1]}, "mean_frequency_cm-1": 149, "mean_frequency_by_element_cm-1": {"Ta": 113, "Ru": 161}, "debye_temperature_of_the_mean_frequency_K": 286, "widest_gap_cm-1": 0, "zero_point_energy_meV_per_atom": 27.7, "vibrational_free_energy_meV_per_atom": {"50 K": 27, "100 K": 24, "200 K": 4, "298 K": -27, "600 K": -166, "1000 K": -410}, "vibrational_entropy_J_per_K_mol_atoms": {"50 K": 3.0, "100 K": 11.6, "200 K": 25.6, "298 K": 34.9, "600 K": 51.9, "1000 K": 64.6}, "isochoric_heat_capacity_J_per_K_mol_atoms": {"50 K": 7.5, "100 K": 17.1, "200 K": 22.6, "298 K": 23.8, "600 K": 24.7, "1000 K": 24.8}, "isochoric_specific_heat_at_298_K_J_per_g_K": 0.197, "mean_on_site_force_constant_N_per_m": {"Ta": 151, "Ru": 162}, "rms_displacement_along_one_axis_at_298_K_Å": {"Ta": 0.066, "Ru": 0.06}, "rms_displacement_along_one_axis_at_0_K_Å": {"Ta": 0.03, "Ru": 0.033}}, "ground_state": {"method": "r²SCAN", "program": "dft", "energy_above_hull_meV_per_atom": 65, "magnetic_order": "none"}, "notes_on_the_results": {"notes": ["The zone's boundary is listed only where a wave doubles the cell. The softest mode there has 83% of its kinetic energy on Ta and 17% on Ru. Ta moves furthest.", "The spectrum has no gap wider than 6 cm⁻¹."]}, "run_times": {"this_property": ["r²SCAN single point (4 atoms, 3,456 k-points): 8 s on 4 vCPUs (AMD EPYC).", "r²SCAN single point, 8 runs: from 22 s (4 atoms, 3,456 k-points) to 1.8 min (16 atoms, 864 k-points) on 16 vCPUs (AMD EPYC), summing to 6.7 min.", "phonopy, phonon spectrum and thermal properties from given force constants (4 atoms): 1 s on 4 vCPUs (AMD EPYC).", "phonopy, phonon density of states from given force constants (4 atoms): 1 s on 4 vCPUs (AMD EPYC).", "phonopy, phonon dispersion from given force constants (4 atoms): 2 s on 4 vCPUs (AMD EPYC).", "Together these used 1.8 vCPU-hours."]}}